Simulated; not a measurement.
{"formula": "Cs3Ba(PO4)2", "space_group": "C2/m", "property": "band gap", "method": {"name": "HSE06, without phonons or spin–orbit coupling", "program": "dft", "known_error": "We have no test on such magnets, and in our tests on 44 magnetic insulators of 3d metals HSE06 missed the measured gap by 0.7 eV on average."}, "notes": ["The least direct gap is taken within one spin.", "Coordinates of k are in the reciprocal axes of the conventional cell.", "The remaining notes are on the crystal's structure and ground state.", "r²SCAN can choose the wrong magnetic order, or give one to a crystal that really has none."], "caution": "The crystal's structure or ground state is in some doubt; see the notes after the results.", "structure": {"cell": {"a": 10.881, "b": 6.219, "c": 8.249, "beta": 94.06}, "sites": [["Cs", "2a", 0, 0, 0], ["Cs", "4i", 0.3299, 0, 0.2857], ["Ba", "2c", 0, 0, 0.5], ["P", "4i", 0.3435, 0, 0.7473], ["O", "4i", 0.2025, 0, 0.7058], ["O", "4i", 0.3615, 0, 0.9352], ["O", "8j", 0.0982, 0.2968, 0.3218]], "relaxed_in": "r²SCAN", "starting_structure": "a calculated one from the Alexandria database"}, "values": {"band_gap_eV": 0.42, "gap_type": "indirect", "valence_top_at": "zone-boundary point k = (0.5, 0.5, 0)", "conduction_bottom_at": "zone-boundary point k = (1, 0, −0.5)", "least_direct_gap_eV": 0.46, "least_direct_gap_at": "zone-boundary point k = (1, 0, −0.5)", "sizes_of_the_largest_moments_within_atomic_spheres_μB": {"O": 0.27}}, "ground_state": {"method": "r²SCAN", "program": "dft", "energy_above_hull_meV_per_atom": 55, "band_gap_eV": 0.11, "magnetic_order": "ferromagnetic", "kind_of_order_is_decided_in_this_method": false}, "notes_on_the_results": {"notes": ["Both edges belong to the minority spin.", "The remaining notes are on the crystal's structure and ground state.", "The crystal's relaxation began in space group P-3m1 with 14 atoms in the primitive cell, and didn't keep that symmetry.", "The magnetic order is undecided, since the lowest states are too close to rank with confidence.", "The gap depends on the order: in r²SCAN and on the same k-points, another state, with opposed spins and no net moment, has a gap that is 0.12 eV wider."]}, "run_times": {"this_property": ["HSE06 single point with band energies, 2 runs (14 atoms, 30 k-points, spin-polarised): 14 s (bands at 4 k-points) and 34 s (bands at 5 k-points) on 16 vCPUs."]}}